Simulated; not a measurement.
{"formula": "BAs", "space_group": "F-43m", "property": "a dopant's or impurity's charge states, levels and formation energy", "of": {"defect": "Li on B's site"}, "series": ["Guests on B's site in BAs (F-43m)", "Li on B's site in different crystals"], "results": {"r²SCAN": {"method": {"name": "r²SCAN supercell at one k-point, searched from several starting structures in PBEsol, corrected for its size, and set against HSE06's band edges, with the energies of the states that are stable or nearly so from a larger supercell of 128 atoms at four k-points", "program": "VASP 6.6.1 for the supercells and the alignment of the band edges, and our DFT code for the host's permittivities, gap in HSE06 and competing phases, with our own scripts for the search, the relaxations and the size correction", "known_error": "As it's run here, against 16 measured levels of s and p elements on a site (12 in Si or Ge), this method was 0.09 eV off on average, or 7% of the gap (34% at worst), where guessing mid-gap is 31% off. That passed our mark. It gave no value for 2 more. The tests of the method as it's run here weren't blind: the calculation, and our rules for which values count, were refined after results on those cases had been seen, though nothing was fitted to them. Formation energies were checked only for 8 interstitial 3d metals in Si, and were 0.43 eV (16%) from measured ones on average, and mostly too low.", "formation_energies": "They are VASP's, all lowered by 0.07 eV, which is our DFT code's difference from it on single points at a charge of −1, each with its own elements. That is because VASP's PAW files here are lighter."}, "values": {"host_band_gap_in_HSE06_eV": 1.83, "stable_charges": [0, -1, -2], "further_charges_may_be_stable": true, "transition_levels": [{"charges": "0/-1", "above_valence_band_eV": 0.47, "below_conduction_band_eV": 1.36}, {"charges": "-1/-2", "above_valence_band_eV": 1.01, "below_conduction_band_eV": 0.82}], "formation_energy_with_fermi_level_at_valence_band_top_eV": {"+2": 3.87, "0": 3.44, "-1": 3.9, "-2": 4.91}, "formation_energy_with_fermi_level_in_mid_gap_eV": 2.99, "growth_for_these_energies": {"favours_the_defect": "most", "chemical_potentials_from_elements_at_0_K_eV": {"Li": -1.27, "B": -0.24}, "in_equilibrium_with": ["the phases into which the crystal would decompose, in its place", "elemental As", "solid LiAs₇ (structure by analogy)", "solid B₆As from the Materials Project"]}, "unpaired_electrons": {"0": 0, "-1": 1, "-2": 0}, "capture_of_a_carrier": {"check_of_the_relaxation_energy": {"method": "r²SCAN in VASP, on its own structures, corrected for each cell's size", "in_the_first_supercell_at_one_k_point_eV": 0.13, "in_128_atoms_with_four_k_points_eV": 0.05, "note": "With those four the defect's level is a partly filled band, which can hide a real Jahn–Teller distortion, so that cell's value may itself be too low."}, "doubt": "In r²SCAN a larger supercell with four k-points makes the relaxation energy 62% lower. With those four the defect's level is a partly filled band, which can hide a real Jahn–Teller distortion, so that cell's value may itself be too low. Neither cell's value is known to be right. This capture's own is the first cell's, so it and the distance, Huang–Rhys factor, barrier and emission that go with it can't be trusted. The zero-phonon line doesn't depend on it.", "charge_before": -2, "captures": "hole", "zero_phonon_line_eV": 1.01, "relaxation_energy_eV": 0.13, "mean_phonon_energy_meV": 66, "huang_rhys_factor": null, "classical_barrier_to_nonradiative_capture_eV": null, "emission_peak_if_radiative_eV": null, "emission_width_at_300_K_eV": null}}, "bader_charges": {"method": "Bader's partition of r²SCAN's density in our DFT code, on VASP's structures and spins, in units of e. They are usually much smaller than formal charges.", "by_the_cell's_charge": {"0": {"guest": 0.84, "atom_that_it_replaces": 0.21, "nearest_neighbours": [{"element": "B", "count": 3, "mean_charge": 0.06, "in_the_perfect_crystal": 0.21}, {"element": "As", "count": 6, "mean_charge": -0.29, "in_the_perfect_crystal": -0.21}]}, "−1": {"guest": 0.79, "atom_that_it_replaces": 0.21, "nearest_neighbours": [{"element": "As", "count": 4, "mean_charge": -0.41, "in_the_perfect_crystal": -0.21}]}, "−2": {"guest": 0.78, "atom_that_it_replaces": 0.21, "nearest_neighbours": [{"element": "As", "count": 4, "mean_charge": -0.42, "in_the_perfect_crystal": -0.21}]}}}, "second_code": {"method": "Our DFT code repeated the stable states in r²SCAN as single points on VASP's structures and spins, with its own PAW files and its own energies of the elements. It then searched each for a lower electronic state, with the spin free and the atoms held. The structures, the band edges, any change in a larger supercell and any hydrogen-like estimate are taken from the first calculation, so those aren't checked.", "levels_above_valence_band": {"(0/−1)": {"VASP_eV": 0.47, "dft_eV": 0.44, "difference_as_percent_of_the_gap": -1.1}, "(−1/−2)": {"VASP_eV": 1.01, "dft_eV": 0.99, "difference_as_percent_of_the_gap": -1.0}}, "formation_energy_from_the_elements_in_mid_gap": {"VASP_eV": 2.03, "dft_eV": 1.96, "difference_as_percent": -3.3}, "search_by_charge": {"0": "It found no state more than 0.05 eV lower.", "−1": "It found no state more than 0.05 eV lower.", "−2": "It found no state more than 0.05 eV lower."}}, "g0w0": {"method": "Our DFT code ran G₀W₀ from r²SCAN, without spin–orbit coupling, on the host's own cell, with a k-mesh of 5×5×5, and on the defect's closed shells, with the supercell's 54 sites and one k-point. A closed shell's quasiparticle gives the level with the atoms held, and our own code corrects that for the cell's size, taking its charge as a point. VASP's energy of the relaxation that follows is added where an electron leaves, and subtracted where one arrives. A level that takes several electrons at once is the mean of its steps. These levels weren't converged in the cell's size or checked against measurements, and a d or f level can depend strongly on the functional from which G₀W₀ starts.", "host's_gap_eV": 2.01, "levels": {"(0/−1)": {"r²SCAN's_level_as_percent_of_HSE06's_gap": 25, "G₀W₀'s_level_above_its_valence_band_eV": 0.56, "as_percent_of_its_gap": 28, "steps": [{"from_charge": 0, "to_charge": -1, "G₀W₀'s_level_with_the_atoms_held_eV": 1.12, "r²SCAN's_relaxation_energy_eV": 0.31, "change_in_a_larger_supercell_eV": -0.25}]}, "(−1/−2)": {"r²SCAN's_level_as_percent_of_HSE06's_gap": 55, "G₀W₀'s_level_above_its_valence_band_eV": 0.99, "as_percent_of_its_gap": 49, "steps": [{"from_charge": -2, "to_charge": -1, "G₀W₀'s_level_with_the_atoms_held_eV": 1.08, "r²SCAN's_relaxation_energy_eV": 0.13, "change_in_a_larger_supercell_eV": -0.22}]}}}}, "HSE06": {"method": {"name": "HSE06 supercell at one k-point, with the atoms relaxed from where r²SCAN left them after a search in PBEsol, and corrected for its size, with r²SCAN's changes of energy in a larger supercell of 128 atoms at four k-points", "program": "Our DFT code, after the semilocal runs in VASP 6.6.1, with our own scripts for the search, the relaxations and the size correction", "known_error": "As it's run here, against 18 measured levels of s and p elements on a site (13 in Si or Ge), this method was 0.08 eV off on average, or 9% of the gap (36% at worst), and mostly too high, where guessing mid-gap is 32% off. That passed our mark. The tests of the method as it's run here weren't blind: the calculation, and our rules for which values count, were refined after results on those cases had been seen, though nothing was fitted to them."}, "values": {"host_band_gap_eV": 1.83, "stable_charges": [1, -1, -2], "further_charges_may_be_stable": true, "transition_levels": [{"charges": "+1/-1", "above_valence_band_eV": 0.34, "below_conduction_band_eV": 1.48}, {"charges": "-1/-2", "above_valence_band_eV": 0.85, "below_conduction_band_eV": 0.98}], "capture_of_a_carrier": {"check_of_the_relaxation_energy": {"method": "r²SCAN in VASP, on its own structures, corrected for each cell's size", "in_the_first_supercell_at_one_k_point_eV": 0.13, "in_128_atoms_with_four_k_points_eV": 0.09, "note": "With those four the defect's level is a partly filled band, which can hide a real Jahn–Teller distortion, so that cell's value may itself be too low."}, "charge_before": -1, "captures": "electron", "zero_phonon_line_eV": 0.98, "relaxation_energy_eV": 0.18, "mean_phonon_energy_meV": 65, "huang_rhys_factor": 2.8, "classical_barrier_to_nonradiative_capture_eV": 0.87, "emission_peak_if_radiative_eV": 0.8, "emission_width_at_300_K_eV": 0.28}}}, "DD-RSH-CAM": {"method": {"name": "DD-RSH-CAM supercell at one k-point, with the atoms relaxed from where r²SCAN left them after a search in PBEsol, and corrected for its size, with r²SCAN's changes of energy in a larger supercell of 128 atoms at four k-points", "program": "Our DFT code, after the semilocal runs in VASP 6.6.1, with our own scripts for the search, the relaxations and the size correction", "known_error": "As it's run here, against 16 measured levels of s and p elements on a site (13 in Si or Ge), this method was 0.10 eV off on average, or 10% of the gap (42% at worst), and mostly too high, where guessing mid-gap is 31% off. That passed our mark. It gave no value for 2 more. The tests of the method as it's run here weren't blind: the calculation, and our rules for which values count, were refined after results on those cases had been seen, though nothing was fitted to them."}, "values": {"host_band_gap_eV": 1.79, "stable_charges": [1, 0, -1, -2], "transition_levels": [{"charges": "+1/0", "above_valence_band_eV": 0.39, "below_conduction_band_eV": 1.4}, {"charges": "0/-1", "above_valence_band_eV": 0.43, "below_conduction_band_eV": 1.37}, {"charges": "-1/-2", "above_valence_band_eV": 0.91, "below_conduction_band_eV": 0.89}]}}}, "agreement": "The functionals r²SCAN, HSE06 and DD-RSH-CAM agree that this defect can turn negative (an acceptor level), but not on whether it can also turn positive (a donor level): in r²SCAN it is stable at a charge of 0, −1 and −2; in HSE06 at +1, −1 and −2; in DD-RSH-CAM at +1, 0, −1 and −2. A level counts here however deep it is, and needn't dope the crystal. In r²SCAN a state at a disputed charge isn't counted, so that difference may not be real. Further charges may be stable in r²SCAN and HSE06. Of the levels that can be compared, (−1/−2) differs most: r²SCAN, HSE06 and DD-RSH-CAM put it 55%, 46% and 51% of the way up their gaps, and differ by 9% of the gap. These results aren't independent: the hybrids start from r²SCAN's structures and spins, or from each other's, and try no other charge, and r²SCAN takes HSE06's band edges.", "formation_energy_from_the_elements_in_mid_gap": {"about": "The guest comes from its element at 0 K, and any atom that it replaces returns to its own, so no compound limits their chemical potentials. The Fermi level is in the middle of HSE06's gap, and each method has its own lowest charge there. The elements have r²SCAN's structures and magnetic orders in each method, but for weak moments and moves worth under 0.05 eV, and any change that r²SCAN found in a larger supercell is added in each. Unless it's noted otherwise, the r²SCAN and rev-vdW-DF2 values are VASP's, shifted by our DFT code's difference from it on single points in r²SCAN. The HSE06 value comes from the same code and supercells as its levels, with no dispersion forces. The rev-vdW-DF2 value comes from single points in VASP on r²SCAN's structures and spins, at each charge within 0.5 eV of the lowest in r²SCAN. HSE06's and rev-vdW-DF2's formation energies haven't been checked against measurements. The charge in mid-gap is −1 in r²SCAN, −2 in HSE06, −1 in rev-vdW-DF2.", "r²SCAN": {"program": "VASP, shifted towards our DFT code", "charge": -1, "energy_eV": 1.96}, "HSE06": {"program": "our DFT code", "charge": -2, "energy_eV": 2.11, "by_charge_with_fermi_level_at_valence_band_top_eV": {"+1": 2.4, "−1": 3.09, "−2": 3.94}}, "rev-vdW-DF2": {"program": "VASP, shifted towards our DFT code", "charge": -1, "energy_eV": 1.8}, "agreement": {"on_the_sign": "they agree", "spread_eV": 0.31, "spread_as_percent_of_the_mean_size": 16}}, "explaining_quantities": {"about": "These are for the first supercell, and the charges that came out stable, except those whose energy is only an estimate. Each functional relaxes from the last one's structure, and stops once it's predicted to gain under 8 meV more (16 in r²SCAN, after its first step), so distances may be a few hundredths of an Å off its own minimum, or still the last one's. One k-point can split bonds that should be equal, by as much as 6% for a soft centre in a narrow gap, and so a splitting of that size doesn't show a real distortion. A guest's move off its site may be false too. Orbitals are Kohn–Sham ones at the supercell's one k-point, which misses the band edges, and count from that functional's own valence-band top with no correction for the cell's charge, so they aren't transition levels. The nearest atoms needn't all be bonded.", "host_band_edges_on_r²SCAN's_structure_with_the_mean_potentials_aligned": {"r²SCAN": {"valence_band_top_eV": 0.0, "conduction_band_bottom_eV": 1.37}, "HSE06": {"valence_band_top_eV": -0.3, "conduction_band_bottom_eV": 1.52}}, "host_static_permittivity_in_r²SCAN_principal_values": [9.4, 9.4, 9.4], "r²SCAN": {"moments_and_shares": "within VASP's atomic spheres", "nearest_atoms_of_the_replaced_atom_Å": {"As": [2.07, 2.07, 2.08, 2.08]}, "by_charge": {"0": {"nearest_atoms_Å": {"B": [2.19, 2.23, 2.23], "As": [2.28, 2.28, 2.36, 2.58, 2.58, 2.58]}, "guest_off_its_site_Å": 1.79, "largest_move_of_a_host_atom_Å": 0.13, "the_cell's_moment_μB": 0, "highest_filled_orbital": {"eV": 0.08, "percent_on_the_guest": 2}, "lowest_empty_orbital": {"eV": 0.57, "percent_on_the_guest": 1}}, "-1": {"no_atom_moved_in_this_functional": true, "nearest_atoms_Å": {"As": [2.16, 2.16, 2.19, 2.19]}, "guest_off_its_site_Å": 0.05, "largest_move_of_a_host_atom_Å": 0.15, "the_cell's_moment_μB": 1, "moment_on_the_guest_μB": 0.05, "highest_filled_orbital": {"eV": 0.17, "percent_on_the_guest": 4}, "lowest_empty_orbital": {"eV": 0.48, "percent_on_the_guest": 6}}, "-2": {"no_atom_moved_in_this_functional": true, "nearest_atoms_Å": {"As": [2.13, 2.13, 2.16, 2.16]}, "guest_off_its_site_Å": 0.06, "largest_move_of_a_host_atom_Å": 0.1, "the_cell's_moment_μB": 0, "highest_filled_orbital": {"eV": 0.33, "percent_on_the_guest": 7}, "lowest_empty_orbital": {"eV": 2.03, "percent_on_the_guest": 0}}}}, "HSE06": {"moments_and_shares": "Hirshfeld's and Voronoi's, in our DFT code", "nearest_atoms_of_the_replaced_atom_Å": {"As": [2.07, 2.07, 2.08, 2.08]}, "by_charge": {"+1": {"nearest_atoms_Å": {"B": [2.18, 2.21, 2.21], "As": [2.33, 2.33, 2.41, 2.57, 2.58, 2.58]}, "guest_off_its_site_Å": 1.81, "largest_move_of_a_host_atom_Å": 0.17, "the_cell's_moment_μB": 1, "moment_on_the_guest_μB": 0.02, "highest_filled_orbital": {"eV": -0.08, "percent_on_the_guest": 4}, "lowest_empty_orbital": {"eV": 0.67, "percent_on_the_guest": 4}}, "-1": {"nearest_atoms_Å": {"As": [2.17, 2.17, 2.21, 2.21]}, "guest_off_its_site_Å": 0.04, "largest_move_of_a_host_atom_Å": 0.16, "the_cell's_moment_μB": 1, "moment_on_the_guest_μB": 0.04, "highest_filled_orbital": {"eV": 0.1, "percent_on_the_guest": 7}, "lowest_empty_orbital": {"eV": 0.87, "percent_on_the_guest": 10}}, "-2": {"no_atom_moved_in_this_functional": true, "nearest_atoms_Å": {"As": [2.13, 2.13, 2.16, 2.16]}, "guest_off_its_site_Å": 0.06, "largest_move_of_a_host_atom_Å": 0.1, "the_cell's_moment_μB": 0, "highest_filled_orbital": {"eV": 0.25, "percent_on_the_guest": 9}, "lowest_empty_orbital": {"eV": 2.51, "percent_on_the_guest": 0}}}}, "DD-RSH-CAM": {"moments_and_shares": "Hirshfeld's and Voronoi's, in our DFT code", "nearest_atoms_of_the_replaced_atom_Å": {"As": [2.07, 2.07, 2.08, 2.08]}, "by_charge": {"+1": {"nearest_atoms_Å": {"B": [2.18, 2.21, 2.21], "As": [2.32, 2.33, 2.4, 2.57, 2.57, 2.57]}, "guest_off_its_site_Å": 1.82, "largest_move_of_a_host_atom_Å": 0.16, "the_cell's_moment_μB": 1, "moment_on_the_guest_μB": 0.02, "highest_filled_orbital": {"eV": -0.09, "percent_on_the_guest": 4}, "lowest_empty_orbital": {"eV": 0.73, "percent_on_the_guest": 4}}, "0": {"nearest_atoms_Å": {"B": [2.19, 2.23, 2.23], "As": [2.27, 2.28, 2.36, 2.58, 2.59, 2.59]}, "guest_off_its_site_Å": 1.78, "largest_move_of_a_host_atom_Å": 0.13, "the_cell's_moment_μB": 0, "highest_filled_orbital": {"eV": 0.04, "percent_on_the_guest": 4}, "lowest_empty_orbital": {"eV": 1.03, "percent_on_the_guest": 2}}, "-1": {"nearest_atoms_Å": {"As": [2.16, 2.16, 2.2, 2.2]}, "guest_off_its_site_Å": 0.04, "largest_move_of_a_host_atom_Å": 0.16, "the_cell's_moment_μB": 1, "moment_on_the_guest_μB": 0.04, "highest_filled_orbital": {"eV": 0.12, "percent_on_the_guest": 7}, "lowest_empty_orbital": {"eV": 0.96, "percent_on_the_guest": 10}}, "-2": {"no_atom_moved_in_this_functional": true, "nearest_atoms_Å": {"As": [2.13, 2.13, 2.16, 2.16]}, "guest_off_its_site_Å": 0.06, "largest_move_of_a_host_atom_Å": 0.1, "the_cell's_moment_μB": 0, "highest_filled_orbital": {"eV": 0.27, "percent_on_the_guest": 9}, "lowest_empty_orbital": {"eV": 2.46, "percent_on_the_guest": 1}}}}}, "structure": {"host": {"relaxed_in": "r²SCAN", "relaxed_by": "our DFT code", "cell": {"a": 4.784}, "sites": [["B", "4a", 0, 0, 0], ["As", "4c", 0.25, 0.25, 0.25]], "starting_structure": "a measured one from the Crystallography Open Database"}, "defect_in_r²SCAN": {"supercell_vectors_Å": [[-7.177, 0.0, 7.177], [0.0, 7.177, 7.177], [-7.177, 7.177, 0.0]], "the_16_nearest_atoms_from_the_guest_by_charge_Å": {"0": [["B", -1.36, -1.36, 1.04], ["B", -1.37, 1.09, -1.38], ["B", 1.1, -1.37, -1.38], ["As", 2.27, -0.12, -0.13], ["As", -0.12, 2.28, -0.12], ["As", -0.15, -0.15, 2.35], ["As", -2.57, -0.15, -0.16], ["As", -0.14, -2.57, -0.16], ["As", -0.16, -0.16, -2.57], ["B", -1.36, 3.43, 1.0], ["B", 3.43, -1.36, 1.0], ["B", 1.01, 3.44, -1.38], ["B", 3.44, 1.01, -1.38], ["B", -1.37, 1.03, 3.44], ["As", 2.2, 2.21, 2.25], ["B", 1.03, -1.38, 3.44]], "-1": [["As", 1.22, -1.22, -1.29], ["As", -1.23, 1.23, -1.29], ["As", 1.27, 1.28, 1.24], ["As", -1.28, -1.27, 1.24], ["B", -0.02, -2.41, 2.36], ["B", 2.41, 0.02, 2.36], ["B", 0.01, 2.41, 2.36], ["B", -2.41, -0.01, 2.36], ["B", 2.39, -2.39, -0.08], ["B", -2.4, 2.4, -0.09], ["B", -2.4, -2.39, -0.05], ["B", 2.39, 2.41, -0.05], ["B", 0.02, -2.39, -2.45], ["B", 2.39, -0.02, -2.45], ["B", -0.03, 2.4, -2.45], ["B", -2.4, 0.03, -2.45]], "-2": [["As", 1.26, 1.26, 1.18], ["As", -1.26, -1.26, 1.17], ["As", -1.22, 1.22, -1.3], ["As", 1.22, -1.22, -1.3], ["B", 0.03, 2.4, 2.34], ["B", -0.03, -2.41, 2.34], ["B", -2.41, -0.03, 2.35], ["B", 2.41, 0.03, 2.35], ["B", -2.39, 2.39, -0.1], ["B", 2.39, -2.39, -0.1], ["B", 2.41, 2.41, -0.03], ["B", -2.41, -2.42, -0.03], ["B", -0.03, 2.39, -2.46], ["B", 0.03, -2.4, -2.46], ["B", -2.4, 0.03, -2.46], ["B", 2.4, -0.03, -2.46]]}}}, "notes": {"on all the methods": ["Charges from +2 to −2 were calculated, in a supercell of 54 atoms whose images lie 10.1 Å apart. There, at one mean-value k-point, away from Γ, VASP relaxed 57 defect structures with PBEsol, and then, with r²SCAN, the best at each charge that the defect held. A relaxation stops, often at its first step in the second functional, once it is predicted to gain under 4 meV more in the first or 8 meV in the second (16 after its first step), and that gain is counted. One that runs out of steps may have up to 50 meV left. The size correction (after Kumagai and Oba) uses a static permittivity of 9.4. Of the structures in PBEsol, 32 began from random distortions, at charges of +1, 0, −1 and −2. Where PBEsol left other forms near the best there, the lowest few were relaxed in r²SCAN too. Last, four in PBEsol began from the best structure of a nearby charge. That stage found no clearly lower state that is counted.", "Only the nearest neighbours are listed, so longer bonds may be left out.", "Every value leaves out spin–orbit coupling, which in r²SCAN narrows the host's gap by 0.07 eV (5%).", "The host was relaxed with its symmetry kept. On a coarser k-mesh that both codes took, VASP's gap with the supercell's PAW files differs from our DFT code's in HSE06 by +0.004 eV (+0.2%), and in DD-RSH-CAM by +0.047 eV (+2.6%). The conduction-band bottom is set by our DFT code's gap, so depths below it from VASP's cells would change by as much against VASP's own.", "DD-RSH-CAM's share of exact exchange comes from the electronic permittivity in r²SCAN, and wasn't made self-consistent. Fitted to the screening in the random-phase approximation on r²SCAN's bands, its inverse range is 1.37 Å⁻¹.", "The search can still miss a lower structure. In 91 settled defects of a random sample, twelve further random starting structures at each charge that they held lowered the least energy at some Fermi level by over 0.1 eV in 11, in r²SCAN's first supercell. The median of those falls was 0.4 eV (17% of the gap), and the largest 1.9 eV. Counting unstable charges too, 27 of 424 states fell by over 0.1 eV. This record's values include no such further random structures.", "To scale any error here, 0.1 eV is 5.5% of this crystal's gap in HSE06. The tests and other runs of ours that the methods' notes cite mostly used earlier builds of the programs."], "on r²SCAN": ["Aligned by the mean electrostatic potential, HSE06's valence-band top lies 0.30 eV below r²SCAN's, and its conduction-band bottom 0.15 eV above r²SCAN's, whose gap is 1.37 eV with the supercell's settings. Unless it is said below, a deep level stays put while those edges move, so its depth changes by that edge's shift.", "With r²SCAN, VASP also relaxed the states that are stable or nearly so in a larger supercell, of 128 atoms whose images lie 13.5 Å apart, and corrected them likewise. That changed their energies by +0.08 eV at +1, +0.27 eV at 0, +0.02 eV at −1 and −0.20 eV at −2. In that cell they and the perfect crystal were last relaxed with four k-points in place of one, which by itself changed their energies by up to 0.10 eV, except that a state with a trapped or a widely spread carrier kept one, and takes that change from a state without it. The results include those changes, while the structures and the relaxation that follows a capture are the first cell's. Any other charge takes the change of the nearest one that was repeated. Counting from the valence-band top, the first cell alone gave (0/−1) at 0.71 eV; (−1/−2) at 1.22 eV. A still larger cell might move (0/−1) and (−1/−2) by up to as much again, either way.", "It isn't clear whether one of its orbitals shifts with a band edge from r²SCAN to HSE06, which leaves its donor level (between 1.39 and 1.83 eV below the conduction-band bottom) unsettled.", "At a charge of −2, it has 4 As at 2.13 to 2.16 Å, where B had 4 As at 2.07 Å. At a charge of −1, with one unpaired electron and 35% of the atoms' spin on two As, it has 4 As at 2.16 to 2.19 Å, where B had 4 As at 2.07 Å. At a charge of 0, it has 3 B at 2.19 to 2.23 Å and 6 As at 2.28 to 2.58 Å, where B had 4 As at 2.07 Å (of which 1 As is now 3.85 Å away), and lies 1.8 Å off the site.", "These energies put the crystal 23 meV per atom above its competing phases of other formulas, which is within the functional's error, so it is taken as level with them, which narrows the chemical potentials' range or fixes them.", "At a charge of −2 the defect can capture a hole from the valence-band top, which frees 1.01 eV. The atoms then move, by 0.8 amu^½ Å in mass-weighted distance, and give 0.13 eV to phonons. By the forces that set off that motion, the phonons' mean energy is 66 meV. Any error in HSE06's gap passes into these energies. In our tests of an earlier version of this method in GaN, emission peaks were 0.15 to 0.9 eV too low, or 4 to 26% of its gap. In r²SCAN a larger supercell with four k-points makes the relaxation energy 62% lower. With those four the defect's level is a partly filled band, which can hide a real Jahn–Teller distortion, so that cell's value may itself be too low. Neither cell's value is known to be right. This capture's own is the first cell's, so it and the distance, Huang–Rhys factor, barrier and emission that go with it can't be trusted. The zero-phonon line doesn't depend on it.", "These further numbers aren't settled. A state at a charge of +1 isn't counted, since a carrier is too loosely held for this method to be trusted on its energy. If it is counted, then by r²SCAN's own states, at +2, +1, 0, −1 and −2, (+1/0) lies 0.13 eV above the valence-band top. A carrier in a wide orbital is counted from its band edge there, and moves with it from r²SCAN to HSE06. The energy of so spread a hole depends on the cell. At its one k-point, the perfect crystal's highest filled level lies 0.31 eV below the valence-band top.", "At a charge of +2, where it isn't stable, the last carriers may be the band's own, which only so small a cell holds near the defect.", "The chemical potentials rest on energies at 0 K in r²SCAN, by our DFT code, of the elements, the host and any competing phases, each relaxed within its symmetry and searched for lower magnetic states in small cells. Those phases were picked from lists of known and predicted crystals by earlier calculations and learned potentials' estimates, so one may have been missed. Unmeasured cells that seem to be only the host with a little of the guest weren't counted.", "The potentials depend on a compound of which our lists have no measured structure. If it isn't really so stable, the defect would usually cost less.", "This Li has no valence electron left to give once the defect's charge is −2, so at 0 the further holes are on the host's atoms."], "on HSE06": ["Our DFT code then relaxed the perfect cell and six of the defect's structures in HSE06, on the same lattice. The perfect cell's atoms hardly moved. The valence-band top is the perfect cell's highest level, moved by HSE06's step from its k-point to the true top, and the gap of 1.8 eV is HSE06's by our DFT code.", "At each structure's end our DFT code searched for a lower electronic state, with the net spin free. The atoms were held in that search, so it can miss a state that is lower only once they have moved. For the states that count it found none more than 0.03 eV lower.", "With r²SCAN, VASP also relaxed the states that are stable or nearly so in a larger supercell, of 128 atoms whose images lie 13.5 Å apart, and corrected them likewise. That changed their energies by +0.08 eV at +1, +0.27 eV at 0, +0.02 eV at −1 and −0.20 eV at −2. In that cell they and the perfect crystal were last relaxed with four k-points in place of one, which by itself changed their energies by up to 0.10 eV, except that a state with a trapped or a widely spread carrier kept one, and takes that change from a state without it. HSE06 wasn't run in that cell, and its energies at those charges are given the same changes. A still larger cell might move a level by up to as much again, either way. Any other charge takes the change of the nearest one that was repeated.", "As the Fermi level rises through the gap, the defect's charge goes from +1 to −1, then −2. (+1/−1) lies 0.34 eV above the valence-band top and 1.48 eV below the conduction-band bottom. It takes more than one electron at once, but there the charge 0 lies 0.01 eV higher, so near that a negative U isn't shown. (−1/−2) lies 0.85 eV above the valence-band top and 0.98 eV below the conduction-band bottom.", "Counting from the valence-band top, the study from r²SCAN's energies, in the same gap, has (0/−1) at 0.46 eV; (−1/−2) at 1.01 eV.", "At a charge of −2, it has 4 As at 2.13 to 2.16 Å, where B had 4 As at 2.07 Å. At a charge of −1, with one unpaired electron and 40% of the atoms' spin on two As, it has 4 As at 2.17 to 2.21 Å, where B had 4 As at 2.07 Å. At a charge of +1, with one unpaired electron and 52% of the atoms' spin on three As, it has 3 B at 2.18 to 2.21 Å and 6 As at 2.33 to 2.58 Å, where B had 4 As at 2.07 Å (of which 1 As is now 3.96 Å away), and lies 1.8 Å off the site.", "The defect's own relaxation in HSE06 gained 0.02 eV at +2, 0.02 eV at +1, 0.01 eV at 0, 0.01 eV at −1 and 0.00 eV at −2.", "At a charge of −1 the defect can capture an electron from the conduction-band bottom, which frees 0.98 eV. The atoms then move, by 1.0 amu^½ Å in mass-weighted distance, and give 0.18 eV to phonons, so the emission peaks at 0.80 eV. By the forces that set off that motion, the phonons' mean energy is 65 meV, and so the Huang–Rhys factor is 2.8. That makes the band 0.26 eV wide at half its height in the cold, and 0.28 eV at 300 K. The two states' parabolas cross 0.87 eV up, which is the classical barrier to capture without light. Any error in HSE06's gap passes into these energies. Stiff modes rule the phonons' mean energy, so the Huang–Rhys factor is a lower bound. This hybrid's light, as it's calculated here, wasn't checked against measurement."], "on DD-RSH-CAM": ["Our DFT code then relaxed the perfect cell and six of the defect's structures in DD-RSH-CAM, on the same lattice. The perfect cell's atoms hardly moved. The valence-band top is the perfect cell's highest level, moved by DD-RSH-CAM's step from its k-point to the true top, and the gap of 1.8 eV is DD-RSH-CAM's by our DFT code. DD-RSH-CAM's share of exact exchange falls from 100% at short range to 11% at long range, which is the inverse of the crystal's electronic permittivity, and is half way between at 0.3 Å.", "At each structure's end our DFT code searched for a lower electronic state, with the net spin free. The atoms were held in that search, so it can miss a state that is lower only once they have moved. For the states that count it found none more than 0.03 eV lower.", "With r²SCAN, VASP also relaxed the states that are stable or nearly so in a larger supercell, of 128 atoms whose images lie 13.5 Å apart, and corrected them likewise. That changed their energies by +0.08 eV at +1, +0.27 eV at 0, +0.02 eV at −1 and −0.20 eV at −2. In that cell they and the perfect crystal were last relaxed with four k-points in place of one, which by itself changed their energies by up to 0.10 eV, except that a state with a trapped or a widely spread carrier kept one, and takes that change from a state without it. DD-RSH-CAM wasn't run in that cell, and its energies at those charges are given the same changes. A still larger cell might move a level by up to as much again, either way. Any other charge takes the change of the nearest one that was repeated.", "As the Fermi level rises through the gap, the defect's charge goes from +1 to 0, then −1, then −2. (+1/0) lies 0.39 eV above the valence-band top and 1.40 eV below the conduction-band bottom. (0/−1) lies 0.43 eV above the valence-band top and 1.37 eV below the conduction-band bottom. (−1/−2) lies 0.91 eV above the valence-band top and 0.89 eV below the conduction-band bottom.", "Counting from the valence-band top, the study from r²SCAN's energies, in HSE06's gap of 1.8 eV, has (0/−1) at 0.46 eV; (−1/−2) at 1.01 eV. That puts (0/−1) 1.36 eV and (−1/−2) 0.82 eV below HSE06's conduction-band bottom.", "At a charge of −2, it has 4 As at 2.13 to 2.16 Å, where B had 4 As at 2.07 Å. At a charge of −1, with one unpaired electron and 39% of the atoms' spin on two As, it has 4 As at 2.16 to 2.20 Å, where B had 4 As at 2.07 Å. At a charge of 0, it has 3 B at 2.19 to 2.23 Å and 6 As at 2.27 to 2.59 Å, where B had 4 As at 2.07 Å (of which 1 As is now 3.83 Å away), and lies 1.8 Å off the site. At a charge of +1, with one unpaired electron and 58% of the atoms' spin on four As, it has 3 B at 2.18 to 2.21 Å and 6 As at 2.32 to 2.57 Å, where B had 4 As at 2.07 Å (of which 1 As is now 3.94 Å away), and lies 1.8 Å off the site.", "The defect's own relaxation in DD-RSH-CAM gained 0.01 eV at +2, 0.01 eV at +1, 0.01 eV at 0, 0.00 eV at −1 and 0.00 eV at −2.", "At a charge of −2 the defect can capture a hole from the valence-band top, which frees 0.91 eV. Its luminescence isn't settled, since a carrier has a wide orbital, which in so small a cell gains too much by exchange with itself, so these numbers are only for information. The atoms then move, by 1.0 amu^½ Å in mass-weighted distance, and give 0.14 eV to phonons, so the emission peaks at 0.76 eV. By the forces that set off that motion, the phonons' mean energy is 66 meV, and so the Huang–Rhys factor is 2.2. That makes the band 0.23 eV wide at half its height in the cold, and 0.25 eV at 300 K. The two states' parabolas cross 1.0 eV up, which is the classical barrier to capture without light. Any error in DD-RSH-CAM's gap passes into these energies.", "The charge 0 is stable by only 0.02 eV, which is within this method's error, so it may not be stable at all.", "This Li has no valence electron left to give once the defect's charge is −2, so at 0 the further holes are on the host's atoms."]}, "run_times": ["HSE06 single point, with a search for lower states, in our DFT code, 2 runs (54 atoms): 97 to 251 s each on 8 vCPUs (Intel Xeon).", "HSE06 relaxation, with a search for lower states, in our DFT code, 7 runs (54 atoms): 86 to 818 s each on 8 vCPUs (AMD EPYC, Intel Xeon).", "HSE06 band edges of the host in our DFT code (2 atoms): 4 s on 16 vCPUs (AMD EPYC).", "DD-RSH-CAM single point, with a search for lower states, in our DFT code, 2 runs (54 atoms): 278 to 287 s each on 8 vCPUs (Intel Xeon).", "DD-RSH-CAM relaxation, with a search for lower states, in our DFT code, 7 runs (54 atoms): 118 to 853 s each on 8 vCPUs (AMD EPYC, Intel Xeon).", "DD-RSH-CAM band edges of the host in our DFT code (2 atoms): 4 s on 16 vCPUs (AMD EPYC).", "HSE06 single point of a reference in our DFT code, 2 runs (1 to 12 atoms): 7 to 18 s each on 8 vCPUs (AMD EPYC).", "r²SCAN single point, with a search for lower states, in our DFT code, 4 runs (54 atoms): 38 to 74 s each on 8 vCPUs (AMD EPYC, Intel Xeon).", "r²SCAN single point of a reference in our DFT code, 2 runs (1 to 12 atoms): 3 s each on 8 vCPUs (AMD EPYC).", "G₀W₀ of the host in our DFT code (2 atoms): 21 s on 16 vCPUs (Intel Xeon).", "G₀W₀ of a doped supercell in our DFT code, 2 runs (54 atoms): 31 to 33 s each on 16 vCPUs (AMD EPYC)."]}